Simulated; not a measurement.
{"step": "Mo(NH2)I2* → MoI2* + NH2*", "face": "β-Mo₂N(001)", "about": "Part of a network of reactions for the thermal atomic layer deposition of Mo2N on itself. The slab was cut from the crystal at rev-vdW-DF2's lattice (a = 4.244, c = 7.987 Å), and is 10.3 Å thick, with its lowest 67% of atoms held and Mo and N outermost. In rev-vdW-DF2 it had the lowest surface energy of 12 endings with the film's own formula, of 8 low-index faces that aren't polar, each in its smallest cell. In rev-vdW-DF2's tests of this slab with Cl, CO and an adatom, a finer k-mesh than the energies' moved an energy of adsorption by up to 0.03 eV (1.3%), a wider cell (where the site was the same) by 0.01 eV (0.4%), and more held layers by 0.01 eV (0.6%), where the percentages are of those energies' mean size. In rev-vdW-DF2 3.5% of the bulk crystal's phonon modes are imaginary, down to 125i cm⁻¹, so it may distort, though this slab didn't. By that functional's static energies this ending would take up more N wherever the film is stable, so a lone fragment here binds to a face that would probably be partly covered. Vibrations are taken on a rigid slab, so by the reduced mass the stretch of a bond to one of its N, other than H's, can be a quarter or more too low. The film is taken to be this form of the crystal, though it may grow in another, or be amorphous.", "method": "Plane-wave PAW DFT in our DFT code. rev-vdW-DF2 made the structures and vibrations, from starts that learned potentials proposed, and r²SCAN+rVV10, optB88-vdW and RPBE are single points on those structures. optB88-vdW is close kin to rev-vdW-DF2, so their agreement shows little, and RPBE has no dispersion, so it binds large fragments too weakly. A star marks what is adsorbed. Each fragment is alone in its cell on a clean face, where a film that grows is crowded and rough. Energies are electronic, with no zero-point energy unless they say so. The slab is Mo72N36, with its lowest 72 atoms held, in a cell of 1.08 nm² by 25 Å, with a dipole correction. Its k-mesh is 2×2 shifted for structures and 3×3 shifted for energies, which are extrapolated from a Gaussian smearing of 0.2 eV. Each energy had a search for lower electronic states. rev-vdW-DF2's also tested for a magnet, and the other methods have spin only where it found one. Wavenumbers are with the slab held still, so by the reduced mass the stretch of a bond to one of its atoms is too low, by up to about half where that atom is much the lighter. Reactants and products are each at their lowest found, and apart, from runs that aren't among those timed here. Atoms count as bonded within 1.22 times the sum of their covalent radii plus 0.1 Å, and hollows of different stacking aren't told apart.", "search": "The learned potential PET-MAD began 18 scans and 40 guesses with the bonds half made, and refined the lowest, which it also tried at 24 other places. Another learned potential climbed from 32 copies of the lowest tops. A second search began from a low pose of Mo(NH2)I2* that DFT had relaxed, and DFT also tried pulling that apart. DFT tried 4 of the lowest paths, and a lower one may exist. Moves between sites and conformers are taken to be faster than the step. One calculator jumped between all these structures, which is the likely cause of any warning on its trajectory's energy.", "known_errors": ["Against 15 barriers of small molecules on Ru, Rh, Ir and NiAl, derived from measurements (three are those of functionals that match molecular beams, one of them RPBE), the mean absolute error was 0.41 eV (46% of the mean size) in rev-vdW-DF2, 0.50 (55%) in r²SCAN+rVV10, 0.35 (39%) in optB88-vdW and 0.16 (18%) in RPBE. On average rev-vdW-DF2 put the 7 from the gas 0.56 eV (77%) too low, the 5 splittings on the surface 0.29 eV (31%) too low and the 3 recombinations 0.28 eV (22%) too high. In rev-vdW-DF2, 29 differences between them of over 0.2 eV (0.87 on average) were 58% off, and 86% had the right sign. So rev-vdW-DF2 missed our pass mark (0.2 eV and 25%, with differences under 50% off and 85% right in sign). RPBE met it. Trends between faces are barely tested. No measured case had a halogen, a precursor or a large ligand, or was on Mo or a silicide.", "In all 26 whole reactions that were checked against tabulated enthalpies (of metal halides, carbonyls and RuO₄), all four methods put the way from the gaseous precursor to the film too far uphill, by a mean 1.6 to 1.9 eV a molecule (47% to 57% of the mean size). Their spread doesn't show this error, and how it's shared among the steps is unknown.", "A random 162 steps were searched again on PET-MAD alone, about three times as hard and from another seed. In rev-vdW-DF2 its top was over 0.1 eV lower (about 14% of a typical barrier) in 24, and that much higher in 11. Only 10 of the lower ones were converged saddles that lead to the products, and those were at most 0.5 eV lower.", "As a test of the program alone, VASP made r²SCAN+rVV10 single points on the same structures for 1099 steps of smaller fragments without spin. Its barriers differed from our DFT code's by a mean 0.004 eV (0.6% of their mean size), and by at most 0.03."], "outcome": "The top is a saddle that was converged on DFT's forces, with a negative curvature along its mode. DFT relaxations from its two sides gave the structures before and after it. Those could stop at 0.05 eV/Å, so either may be a shelf and no true minimum.", "top_above_the_reactants_eV": {"rev-vdW-DF2": 0.87, "r²SCAN+rVV10": 0.86, "optB88-vdW": 0.89, "RPBE": 0.73, "range": "0.16 eV, 19% of their mean size (0.03 eV without RPBE)"}, "reaction_energy_eV": {"rev-vdW-DF2": 0.38, "r²SCAN+rVV10": 0.41, "optB88-vdW": 0.38, "RPBE": 0.28, "range": "0.13 eV, 36% of their mean size (0.03 eV without RPBE)", "signs": "agree"}, "rates": {"about": "By transition-state theory, at kT/h over the highest in free energy of the top and the two sides, with no tunnelling, diffusion or count of equivalent paths. Where two fragments meet, a constant is per site, and is to be multiplied by both coverages. The adsorbate's atoms vibrate harmonically on a rigid slab, with imaginary modes and those under 50 cm⁻¹ raised to that, which understates the entropy of what is loosely bound.", "°C": [200, 300, 400], "forward": {"rev-vdW-DF2_zero_point_change_to_the_top_eV": -0.05, "rev-vdW-DF2_prefactor_over_the_top_at_300_°C_per_s": "1.7e+13", "log10_rate_constant_per_s": {"rev-vdW-DF2": [4.5, 6.0, 7.2], "r²SCAN+rVV10": [4.6, 6.2, 7.3], "optB88-vdW": [4.3, 5.9, 7.0], "RPBE": [6.0, 7.3, 8.2], "range": [1.7, 1.4, 1.2], "range_without_RPBE": [0.3, 0.3, 0.3]}}, "backward": {"rev-vdW-DF2_zero_point_change_to_the_top_eV": -0.04, "rev-vdW-DF2_prefactor_over_the_top_at_300_°C_per_s": "1.2e+13", "log10_rate_constant_per_s": {"rev-vdW-DF2": [8.2, 9.1, 9.7], "r²SCAN+rVV10": [8.7, 9.5, 10.1], "optB88-vdW": [8.1, 9.0, 9.7], "RPBE": [8.8, 9.6, 10.1], "range": [0.7, 0.6, 0.4], "range_without_RPBE": [0.6, 0.5, 0.4]}}}, "in_rev-vdW-DF2": {"apart": {"Mo(NH2)I2*": "Mo to 3 Mo and 1 N; I to 2 Mo; I to 1 Mo; N to 1 Mo", "MoI2*": "Mo to 3 Mo and 1 N; I to 2 Mo; I to 1 Mo", "NH2*": "N to 2 Mo"}, "along_the_path": {"before": {"eV_against_the_top_on_the_structures_mesh": -0.47, "parting_Mo1–N4_Å": 2.13, "bonded": "Mo to 5 Mo; I to 1 Mo (×2); N to 1 Mo"}, "top": {"eV_against_the_top_on_the_structures_mesh": 0.0, "parting_Mo1–N4_Å": 3.16, "bonded": "Mo to 5 Mo; I to 1 Mo (×2); N to 1 Mo"}, "after": {"eV_against_the_top_on_the_structures_mesh": -0.56, "parting_Mo1–N4_Å": 3.74, "bonded": "Mo to 5 Mo; I to 1 Mo (×2); N to 2 Mo"}}, "at_the_top": {"bonds_to_the_slab_Å": {"Mo1–Mo(s)": [2.31, 2.63, 2.64, 2.86, 3.21], "I2–Mo(s)": [2.84], "I3–Mo(s)": [2.85], "N4–Mo(s)": [2.03]}, "own_bonds_Å": {"Mo1–I2": 2.79, "Mo1–I3": 2.81, "N4–H5": 1.02, "N4–H6": 1.02}, "bader_charge_e": -0.88, "bader_charges_e": {"Mo1": 0.41, "I2": -0.43, "I3": -0.43, "N4": -1.14, "H5": 0.36, "H6": 0.35}, "work_function_eV": {"clean": 4.15, "with_it": 4.31}, "d_band_centre_of_the_bonded_atoms_when_clean_eV": -0.33, "largest_move_of_a_slab_atom_Å": 0.2, "wavenumbers_cm-1": "135i 40 44 54 65 109 110 127 190 196 203 431 488 520 665 1491 3358 3458", "structure_Å": "Mo1 0.00 0.00 1.20; I2 -1.78 1.62 2.61; I3 1.66 -1.78 2.60; N4 -2.00 -2.40 1.70; H5 -1.24 -2.81 2.25; H6 -2.74 -2.06 2.32; Mo(s) -0.18 -0.17 -2.01; Mo(s) 1.28 1.29 -0.22; Mo(s) -1.74 -1.77 -0.21; Mo(s) -1.83 1.27 -0.20; Mo(s) 1.33 -1.78 -0.23"}}, "doubts": ["Some of these results are doubtful; see the notes after them."], "notes_on_the_results": {"doubts": ["Mo(NH2)I2* had the program's warning on its electronic state: density in vacuum.", "MoI2* had the program's warning on its electronic state: density in vacuum.", "The top had the program's warning on its electronic state: density in vacuum."]}, "run_times": ["a search for a fragment's poses with the learned potential PET-MAD (114 atoms): 541 s on 16 vCPUs (Intel Xeon).", "a search for a step's saddles with the learned potential PET-MAD, 2 runs (114 atoms): 678 to 798 s each on 16 vCPUs (AMD EPYC, Intel Xeon).", "rev-vdW-DF2 search for a saddle and its ends in our DFT code, with the learned potential PET-MAD choosing the steps, 5 runs (114 atoms): 1,305 to 4,869 s each on 16 vCPUs (AMD EPYC, Intel Xeon).", "rev-vdW-DF2 relaxation of a slab in our DFT code (108 atoms): 56 s on 16 vCPUs (AMD EPYC).", "rev-vdW-DF2 single point on a slab in our DFT code, with a search for lower electronic states, 3 runs (108 to 114 atoms): 35 to 1,408 s each on 16 vCPUs (AMD EPYC, Intel Xeon).", "r²SCAN+rVV10 single point on a slab in our DFT code, with a search for lower electronic states, 2 runs (108 to 114 atoms): 222 to 332 s each on 16 vCPUs (AMD EPYC, Intel Xeon).", "optB88-vdW single point on a slab in our DFT code, with a search for lower electronic states, 2 runs (108 to 114 atoms): 247 to 257 s each on 16 vCPUs (Intel Xeon).", "RPBE single point on a slab in our DFT code, with a search for lower electronic states, 2 runs (108 to 114 atoms): 53 to 180 s each on 16 vCPUs (AMD EPYC, Intel Xeon).", "searches for saddles and their ends with a learned potential, and not DFT (114 atoms): 21 s on one shared H100.", "rev-vdW-DF2 force constants of an adsorbate by finite differences in our DFT code (114 atoms): 650 s on 16 vCPUs (AMD EPYC)."]}